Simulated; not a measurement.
{"formula": "LaCo2AsN", "space_group": "Cmcm", "property": "surface energy and work function", "of": {"face": "(1 0 0)", "termination": "LaCo2AsN, with LaCo2AsN at 1.88 Å beneath it as cut"}, "method": {"name": "r²SCAN on a slab", "program": "dft", "known_error": "In our r²SCAN tests on four faces of Fe and Ni, work functions were 0.25 to 1.0 eV too low, and Fe's mean surface energy matched measurement; other magnets' are untested."}, "notes": ["The slab was started in the crystal's magnetic order, and no other was tried at the face.", "The surface stress is rough: in our test on one face of a metal, it went from 0.8 to 1.9 N/m with the mesh and the thickness.", "The moments are sizes, for each element's outermost atoms, however deep those lie. Each is within a sphere whose radius is about 0.4 of its atom's shortest bond, so a change in that bond at the face changes the value by that alone.", "The cut breaks 20.6 La–Co (3.15 to 3.29 Å), 10.3 Co–As (2.44 Å), 10.3 La–N (2.61 Å), 5.2 Co–Co (2.73 Å), 5.2 La–As (3.15 Å) and 5.2 La–La (3.77 Å) bonds per nm², for the two new faces together.", "The slab is bare and stoichiometric. A learned potential (PET-OMat) chose its cut and starting positions, from which r²SCAN relaxed it. A reconstruction may have been missed, and no other thickness was tried.", "The remaining notes are on the crystal's structure and ground state.", "r²SCAN can give a metal moments that are too large, or that the real one lacks, and can choose the wrong order.", "r²SCAN puts the magnetic metals Cr, Fe and Co too low in energy beside many of their compounds, so this crystal's energy above the hull may be too high."], "structure": {"cell": {"a": 3.768, "b": 11.085, "c": 7}, "sites": [["La", "4c", 0, 0.4581, 0.25], ["Co", "8f", 0, 0.1671, 0.0521], ["As", "4c", 0, 0.7306, 0.25], ["N", "4a", 0, 0, 0]], "relaxed_in": "r²SCAN", "starting_structure": "a calculated one from the Materials Project", "slab": {"atoms": 60, "thickness_A": 11.3, "surface_cell": {"a": 7.0, "b": 11.08, "gamma": 90.0}}}, "values": {"surface_energy_J_per_m2": 1.49, "work_function_eV": 3.77, "tensile_surface_stress_averaged_over_directions_N_per_m": 0.0, "outer_atoms_move_out_from_slab_middle_A": {"La": -0.22, "As": 0.1, "Co": -0.18, "N": -0.12}, "moment_within_spheres_of_topmost_atoms_μB": {"Co": 1.36}, "their_moment_within_spheres_in_the_crystal_μB": {"Co": 1.43}}, "ground_state": {"method": "r²SCAN", "program": "dft", "energy_above_hull_meV_per_atom": 19, "magnetic_order": "antiferromagnetic"}, "run_times": {"this_property": ["The learned potential PET-OMat, first guess at the structure, which DFT may not use (10 atoms): 13 s on 4 vCPUs (AMD EPYC).", "The learned potential PET-OMat, screening and relaxations of candidate slabs, 3 runs (at most 96 atoms): from 37 s (1 face) to 4.8 min (15 faces) on 16 vCPUs (AMD EPYC), summing to 6.5 min.", "r²SCAN relaxation in a fixed cell, 3 runs (spin-polarised, cell with vacuum): from 6.1 min (40 atoms, 35 k-points, 7 steps) to 11 min (50 atoms, 28 k-points, 8 steps) on 16 vCPUs (AMD EPYC), summing to 24 min.", "r²SCAN single point, 6 runs (spin-polarised): from 2.2 min (10 atoms, 1,560 k-points) to 8.7 min (40 atoms, 80 k-points, cell with vacuum) on 16 vCPUs (AMD EPYC), summing to 29 min.", "Together these used 16 vCPU-hours.", "These runs were for 3 cuts of its faces together."]}}